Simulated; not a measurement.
{"formula": "PdGeO4", "space_group": "C2/m", "property": "orbital make-up of the electronic states", "method": {"name": "r²SCAN+rVV10, with Löwdin's projections of the states", "program": "our DFT code", "known_error": "In our tests on 61 crystals, our DFT code and VASP agreed within 0.05 eV on a centre and 1 point on a share nine times in ten, but another choice of orbitals often changes a share by 10 to 60% of itself, and typically moves a centre by 0.1 eV, or by 0.3 for an early metal's d and 0.7 for a metal's p."}, "notes": ["Our DFT code projects the states on free atoms' orbitals, made orthogonal by Löwdin's method, and our own script averages over energy, so counts and shares are approximate.", "A shell's centre is the mean energy of the middle 80% of its filled states, over all its element's atoms, and its marks are the means around their 10% and 90% points. Its count includes its share of the bonds, so a formally empty shell has one too.", "What a shell has below the lowest energy that is counted, as in the 2s bands of N, O and F, is left out, so its count can be short.", "Energies are from the valence-band top, and states are counted down to −12 eV, or −17 for Ge 4s. A shell may have gaps between its marks, so its centre is a mean and needn't be a level. Weight in a distant band can pull a mark far out, and the centre too.", "The shares of the highest filled and the lowest empty state are means over any states that are degenerate with them. Those within 0.3 eV can differ, since a flatter band nearby can outweigh that state.", "The rest of the states lies in shells that aren't named, such as most elements' outer s, or in no orbital, as between the atoms. Most metals' empty p shells aren't projected on, so their neighbours' counts and shares take in part of that weight.", "The remaining notes are on the crystal's structure and ground state.", "In our tests on compounds of Rh, Ir, Pd, Pt or Au with oxygen or a halogen, the gap in r²SCAN+rVV10 was typically 30 to 50% narrower than HSE06's, which may itself be too wide."], "values": {"filled_shells": {"Pd 4d": {"electrons_per_atom": 7.9, "centre_eV": -3.59, "lower_mark_eV": -6.4, "upper_mark_eV": -0.8}, "Ge 4s": {"electrons_per_atom": 0.7, "centre_eV": -7.27, "lower_mark_eV": -8.7, "upper_mark_eV": -3.1}, "Ge 4p": {"electrons_per_atom": 0.9, "centre_eV": -4.63, "lower_mark_eV": -6.5, "upper_mark_eV": -1.7}, "O 2p": {"electrons_per_atom": 4.8, "centre_eV": -3.1, "lower_mark_eV": -6.4, "upper_mark_eV": -0.7}}, "shares_within_0.3_eV_of_the_valence_band_top_percent": {"O 2p": 76, "Pd 4d": 21, "the rest": 2}, "shares_within_0.3_eV_of_the_conduction_band_bottom_percent": {"O 2p": 44, "Pd 4d": 44, "Ge 4p": 3, "the rest": 8}, "shares_of_the_highest_filled_state_percent": {"O 2p": 77, "Pd 4d": 21, "the rest": 2}, "shares_of_the_lowest_empty_state_percent": {"Pd 4d": 44, "O 2p": 40, "Ge 4p": 6, "the rest": 10}}, "structure": {"cell": {"a": 8.943, "b": 2.937, "c": 5.132, "beta": 101}, "sites": [["Pd", "2a", 0, 0, 0], ["Ge", "2d", 0, 0.5, 0.5], ["O", "4i", 0.1097, 0, 0.3792], ["O", "4i", 0.3891, 0, 0.1441]], "relaxed_in": "r²SCAN+rVV10", "starting_structure": "a calculated one from the Alexandria database"}, "ground_state": {"method": "r²SCAN+rVV10", "program": "our DFT code", "energy_above_hull_meV_per_atom": 95, "magnetic_order": "none"}, "run_times": {"this_property": ["Our DFT code, r²SCAN+rVV10 single point with density of states (6 atoms, 405 k-points, 4,400-point k-mesh for the density of states): 17 s on 16 vCPUs (AMD EPYC)."]}}